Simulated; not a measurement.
{"material": "amorphous Si₈₁Y₁₄Al₅ oxynitride with 19% N", "nominal_atomic_percent": {"Al": 1.82, "N": 12.07, "O": 51.43, "Si": 29.57, "Y": 5.11}, "how_its_cells_were_made": "The learned potential PET-MAD-S 1.6 cooled 6 melts of about 100 atoms (starting temperature 4100 to 4300 K) at 89 to 94 K/ps, with its pressure corrected to DFT's, to 45% of their starting temperature, and then to 300 K in a few ps. VASP, in r²SCAN+rVV10 without spin, then relaxed each glass's atoms and volume at 0 K. Springs kept the hot anions from pairing. So fast a quench leaves more disorder than a real glass has, and the composition may really crystallise or unmix.", "cell": "Number 2 of 6. One cell's values scatter about the glass's.", "atoms_in_the_cell": {"Al": 2, "N": 11, "O": 50, "Si": 28, "Y": 5}, "structure": {"method": "A learned potential's quench, last relaxed in r²SCAN+rVV10 by our DFT code.", "cubic_cell_side_angstrom": 10.968, "positions_angstrom": {"Al": [[1.34, 7.83, 0.24], [2.78, 2.3, 6.12]], "N": [[2.82, 4.06, 5.36], [6.23, 1.76, 4.12], [0.07, 10.6, 3.88], [1.2, 1.29, 5.93], [3.02, 5.07, 7.85], [7.5, 6.6, 6.56], [6.11, 4.42, 7.8], [6.16, 8.7, 7.76], [7.72, 4.2, 4.93], [8.69, 3.97, 7.33], [3.6, 2.49, 3.24]], "O": [[0.88, 5.8, 2.98], [2.56, 6.98, 1.18], [0.78, 6.73, 10.01], [8.26, 7.61, 9.16], [9.84, 1.6, 7.34], [6.2, 10.33, 5.52], [8.46, 0.19, 4.39], [9.26, 10.44, 1.98], [2.01, 9.43, 10.85], [9.22, 8.61, 3.92], [8.35, 7.45, 0.86], [1.03, 9.17, 6.04], [9.71, 5.98, 4.55], [8.79, 8.91, 6.9], [7.43, 1.52, 6.41], [3.87, 8.73, 6.04], [5.53, 8.44, 3.27], [3.4, 5.41, 3.08], [9.78, 4.12, 2.91], [3.19, 2.81, 0.52], [4.23, 9.51, 1.11], [10.03, 4.74, 9.46], [6.67, 10.35, 1.77], [4.9, 6.58, 9.0], [10.56, 6.09, 7.24], [8.19, 9.88, 10.65], [4.08, 1.21, 5.61], [5.31, 4.29, 4.18], [2.39, 7.92, 3.64], [4.56, 6.1, 6.28], [0.51, 3.62, 7.5], [6.18, 8.23, 10.54], [4.91, 2.72, 9.44], [5.55, 1.85, 0.85], [2.09, 0.78, 1.66], [7.1, 3.5, 2.3], [2.07, 6.87, 5.8], [4.1, 9.17, 9.3], [10.35, 3.29, 5.23], [8.05, 1.45, 0.76], [1.27, 3.23, 2.26], [2.72, 2.42, 7.9], [6.95, 3.75, 10.65], [2.49, 10.16, 4.56], [4.52, 10.89, 3.17], [1.51, 4.12, 9.86], [10.85, 5.03, 0.83], [0.28, 8.27, 1.57], [7.44, 2.13, 8.79], [3.84, 0.49, 10.25]], "Si": [[1.07, 10.71, 5.18], [7.42, 4.92, 6.61], [2.52, 2.26, 1.91], [10.1, 4.74, 7.86], [2.34, 6.55, 2.69], [4.59, 1.29, 4.0], [7.11, 0.64, 5.09], [6.63, 3.42, 3.87], [2.93, 5.56, 6.2], [3.72, 4.07, 3.93], [2.06, 3.78, 8.38], [8.37, 2.27, 7.47], [4.34, 1.96, 10.75], [9.38, 4.41, 4.49], [0.37, 5.22, 10.28], [9.48, 10.19, 3.57], [5.37, 8.12, 9.15], [8.03, 10.8, 1.01], [3.53, 9.92, 10.67], [10.95, 2.34, 6.4], [6.4, 3.34, 9.16], [7.82, 8.27, 10.59], [7.74, 7.96, 7.64], [0.26, 4.44, 2.28], [2.44, 8.5, 5.26], [4.72, 5.47, 7.85], [6.97, 2.66, 0.92], [5.31, 9.72, 2.34]], "Y": [[10.17, 7.68, 5.9], [9.68, 7.09, 2.4], [5.88, 7.93, 5.32], [1.64, 9.86, 2.39], [4.75, 10.4, 7.12]]}}, "density": {"method": "The volume that VASP's r²SCAN+rVV10 gave after the learned potential's quench.", "known_error": "It was 4% from the measured density (root mean square) in 45 oxide glasses and dense films.", "g_per_cm3": 2.82}, "thermal_conductivity": {"method": "Calculated by the harmonic theory of Allen and Feldman, in r²SCAN+rVV10 without spin, by our plane-wave PAW DFT code. That relaxed the cell's atoms again at its volume, to 0.003 eV/Å, and found its force constants by perturbation theory, at 500 eV and Γ. They were interpolated to 4×4×4 wavevectors, with the long-ranged forces of the Born charges. A mode's diffusivity sums its couplings to the others by the heat flux, and we gave that sum's delta function a Gaussian's standard deviation of 1.6 meV, which is four spacings of the lower half of the modes. The modes have Bose–Einstein statistics, and the structure is frozen at every temperature. Anharmonicity, the long free paths of sound waves, any electrons' heat and a film's interfaces are left out.", "known_error": "It usually reads low, and it failed its check on films. For about 55 bulk oxide glasses at room temperature, it gave a median 0.8 of the measured value, and 0.65 to 1.1 for eight in ten. About a quarter of those were measured as diffusivities, which we multiplied by our own heat capacities. For 19 oxide and nitride films the median was 0.8 too, but that range was 0.5 to 1.6, and it predicted the changes between one laboratory's films no better than assuming none. In–Zn and In–Ga–Zn oxides read 0.45 to 0.75, and no oxide of Hf or Zr could be checked. Other temperatures are nearly unchecked, and the cold values can be much lower still, as Si₃N₄'s was at 100 K.", "at_300_k_w_per_m_k": 0.826, "along_x_y_and_z_at_300_k_w_per_m_k": [0.758, 0.831, 0.89], "by_temperature_w_per_m_k": {"100 K": 0.383, "150 K": 0.55, "200 K": 0.67, "250 K": 0.759, "300 K": 0.826, "400 K": 0.918, "500 K": 0.976, "600 K": 1.01}}, "dielectric_response": {"method": "Perturbation theory in r²SCAN+rVV10 by our DFT code, on a shifted 2×2×2 mesh, with the ions' part from the harmonic modes at Γ. One soft mode can dominate that part in a cell.", "known_error": "These weren't themselves checked against measurements. In 356 oxide cells both constants were a median 2% above those of a method in VASP, whose static constant erred by about 25% against measured oxides. That one was 1.6 to 1.8 times too high for five of nine films with much La or Zr, and only 0.4 to 0.6 of the four highest measured constants, those of Nb₂O₅, SrTa₂O₆, LaLuO₃ and a bismuth borate.", "electronic_dielectric_constant": 2.67, "static_dielectric_constant": 6.12, "mean_born_charges_e": {"Al": 2.58, "N": -2.13, "O": -1.78, "Si": 3.21, "Y": 3.47}}, "run_times": ["r²SCAN+rVV10 relaxation, perturbation theory with a field and Allen–Feldman sums in our DFT code (96 atoms): 387 s on 16 vCPUs (AMD EPYC)."]}